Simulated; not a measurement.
{"formula": "C15H9BrClN2O3Re", "space_group": "P-1", "property": "band gap", "method": {"name": "HSE06, without phonons or spin–orbit coupling, but for the values that name the coupling", "program": "dft", "known_error": ""}, "notes": ["HSE06's band edges were sought on its k-mesh, at points where the ground state's bands lie at or near their edges, and where its own levels pointed to a narrower gap. So a place that symmetry doesn't fix is usually taken from those bands, and is only rough.", "The change that spin–orbit coupling makes to the gap is from HSE06 made self-consistent with it.", "Coordinates of k are in the reciprocal axes of the conventional cell."], "values": {"band_gap_eV": 2.62, "gap_type": "indirect", "valence_top_at": "zone-boundary point k = (0, 0.5, 0.5)", "conduction_bottom_at": "zone-boundary point k = (0.5, 0.5, 0)", "least_direct_gap_eV": 2.67, "least_direct_gap_at": "near k = (−0.41, 0.3, 0.13)", "band_gap_with_spin_orbit_eV": 2.52, "least_direct_gap_with_spin_orbit_eV": 2.56}, "structure": {"cell": {"a": 8.602, "b": 8.731, "c": 10.673, "alpha": 77.02, "beta": 82.77, "gamma": 82.75}, "sites": [["N", "2i", 0.001, 0.3252, 0.302], ["N", "2i", 0.2686, 0.1795, 0.215], ["H", "2i", 0.1234, 0.0345, 0.6673], ["H", "2i", 0.1293, 0.4783, 0.6475], ["H", "2i", 0.1576, 0.9743, 0.244], ["H", "2i", 0.2544, 0.8556, 0.0269], ["H", "2i", 0.3738, 0.8926, 0.5843], ["H", "2i", 0.3728, 0.6097, 0.5736], ["H", "2i", 0.3683, 0.2554, 0.7284], ["H", "2i", 0.3797, 0.8905, 0.334], ["H", "2i", 0.4887, 0.2885, 0.0316], ["Re", "2i", 0.2254, 0.423, 0.2409], ["C", "2i", 0.0013, 0.1713, 0.2964], ["C", "2i", 0.1307, 0.9109, 0.6634], ["C", "2i", 0.132, 0.6005, 0.6524], ["C", "2i", 0.1488, 0.0978, 0.2492], ["C", "2i", 0.1605, 0.6149, 0.2972], ["C", "2i", 0.1717, 0.5224, 0.0717], ["C", "2i", 0.2685, 0.8324, 0.6163], ["C", "2i", 0.2684, 0.6753, 0.6106], ["C", "2i", 0.299, 0.0646, 0.8823], ["C", "2i", 0.336, 0.9109, 0.9492], ["C", "2i", 0.4007, 0.137, 0.7811], ["C", "2i", 0.4162, 0.0979, 0.1839], ["C", "2i", 0.433, 0.4857, 0.1922], ["C", "2i", 0.4573, 0.9448, 0.2525], ["C", "2i", 0.4786, 0.8296, 0.9153], ["O", "2i", 0.1172, 0.7279, 0.3366], ["O", "2i", 0.1416, 0.5909, 0.9702], ["O", "2i", 0.4418, 0.4748, 0.8387], ["Br", "2i", 0.2976, 0.2843, 0.4753], ["Cl", "2i", 0.1227, 0.1703, 0.924]], "relaxed_in": "r²SCAN+rVV10", "starting_structure": "a measured one from the Crystallography Open Database"}, "ground_state": {"method": "r²SCAN+rVV10", "program": "dft", "energy_above_hull_meV_per_atom": 268, "band_gap_eV": 1.91, "band_gap_with_spin_orbit_eV": 1.83, "magnetic_order": "none"}, "run_times": {"this_property": ["HSE06 single point with band energies, 2 runs (64 atoms): 33 s (8 k-points, bands at 3 k-points) and 51 s (12 k-points, bands at 7 k-points) on 32 vCPUs (Intel Xeon).", "HSE06+SOC single point with band energies (64 atoms, 8 k-points, bands at 3 k-points): 5.1 min on 32 vCPUs (Intel Xeon).", "Together these used 3.5 vCPU-hours."]}}